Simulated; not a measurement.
{"formula": "La5BiTe5", "space_group": "C2/m", "property": "electric field gradients and quadrupole couplings", "method": {"name": "r²SCAN+rVV10", "program": "dft", "known_error": "In our tests on 74 crystals, 83 quadrupole couplings of various elements lay typically 10% from the measured ones, and within 25% four times in five, though small ones can be far off."}, "notes": ["The gradients are for atoms at rest. Vzz is the tensor's principal value of largest size. A coupling is the size of eQVzz/h, for the isotope's tabulated quadrupole moment Q (Stone, IAEA, INDC(NDS)-0833, 2021, and for Bi arXiv:2503.19488). A site's number counts its element's sites in the structure's order. The gradients are calculated with harder PAW data than usual, which can change the gradients at elements other than Bi by about a tenth.", "Spin–orbit coupling is left out, which can move the gradients at and beside Bi and Te. In our tests it moved some heavy elements' by next to nothing, and Bi's in Bi₂Se₃ by over half."], "caution": "Some of these results are doubtful; see the notes after them.", "values": {"sites": {"La1": {"Vzz_1e21_V_per_m2": -3.76, "asymmetry": 0.21, "isotope": "139La", "quadrupole_coupling_size_MHz": 18.7, "highest_NQR_line_MHz": 4.0}, "La2": {"Vzz_1e21_V_per_m2": -1.62, "asymmetry": 0.95, "isotope": "139La", "quadrupole_coupling_size_MHz": 8.05, "highest_NQR_line_MHz": 1.56}, "La3": {"Vzz_1e21_V_per_m2": 3.09, "asymmetry": 0.54, "isotope": "139La", "quadrupole_coupling_size_MHz": 15.4, "highest_NQR_line_MHz": 3.2}, "Bi": {"Vzz_1e21_V_per_m2": 3.1, "asymmetry": 0.58, "Vzz_axis": "along b (towards a neighbouring La)", "isotope": "209Bi", "quadrupole_coupling_size_MHz": 31.7, "highest_NQR_line_MHz": 5.13}, "Te1": {"Vzz_1e21_V_per_m2": -3.7, "asymmetry": 0.39}, "Te2": {"Vzz_1e21_V_per_m2": -1.07, "asymmetry": 0.3}, "Te3": {"Vzz_1e21_V_per_m2": -1.98, "asymmetry": 0.25}}}, "structure": {"cell": {"a": 14.46, "b": 6.484, "c": 9.15, "beta": 108.3}, "sites": [["La", "2a", 0, 0, 0], ["La", "4i", 0.3349, 0, 0.6637], ["La", "4i", 0.3358, 0, 0.1725], ["Bi", "2b", 0, 0.5, 0], ["Te", "2d", 0, 0.5, 0.5], ["Te", "4i", 0.1639, 0, 0.3359], ["Te", "4i", 0.1675, 0, 0.8325]], "relaxed_in": "r²SCAN+rVV10", "starting_structure": "a guess, made by putting other elements into a known structure and scaling its cell"}, "ground_state": {"method": "r²SCAN+rVV10", "program": "dft", "energy_above_hull_meV_per_atom": 30, "magnetic_order": "none"}, "notes_on_the_results": {"notes": ["At Bi, a coarser mesh of k-points changes the gradient by 9%.", "By Löwdin's projections, Bi's p orbital along the axis of Vzz holds 1.27 electrons, and the two across it 1.29 each on average. These counts move charge from anions to cations, so they compare only between sites with like neighbours, and to about 0.03 electron. In our tests an imbalance of under 0.2 electron followed the gradient poorly.", "At La1, La2, La3, Te1, Te2 and Te3, a coarser mesh of k-points may change the gradient by up to a quarter, or by 0.04 × 10²¹ V/m² where it is small.", "Where the asymmetry is near 1, Vzz's sign and axis say little."]}, "run_times": {"this_property": ["r²SCAN+rVV10 single point with electric field gradients, 2 runs (11 atoms, 800 eV cutoff): 54 s (240 k-points) and 96 s (480 k-points) on 16 vCPUs (AMD EPYC).", "r²SCAN+rVV10 single point (11 atoms, 240 k-points): 30 s on 16 vCPUs (AMD EPYC).", "Together these used 48 vCPU-minutes."]}}